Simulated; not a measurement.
{"formula": "CaCdPH", "space_group": "P6_3mc", "property": "effective masses", "method": {"name": "r²SCAN without spin–orbit coupling or phonons, as the bare bands' conductivity masses, averaged over each edge's carriers at 300 K", "program": "The DFT code and BoltzTraP2 26.3.1", "known_error": "In our tests against HSE06 with spin–orbit coupling, r²SCAN's mean masses were 8% off for the electrons of 12 semiconductors and 13% off for the holes of nine, which were mostly too light."}, "notes": ["A carrier's mass is the harmonic mean over directions.", "The distance to the next band is the least at one k-point, among the states within 0.1 eV of the edge.", "Coordinates of k are in the reciprocal axes of the conventional cell.", "The remaining notes are on the crystal's structure and ground state.", "The gap in r²SCAN is typically 20 to 30% too narrow, by our tests."], "values": {"electron_mass_mₑ": 0.49, "electron_masses_by_direction_mₑ": {"in the ab plane": 0.53, "along c": 0.44}, "electron_density_of_states_mass_mₑ": 1.1, "effective_density_of_conduction_states_at_300_K_per_cm3": 2.8e+19, "conduction_bottom_at": "M", "distance_to_the_next_conduction_band_eV": 0.88, "hole_mass_mₑ": 0.64, "hole_masses_by_direction_mₑ": {"in the ab plane": 0.73, "along c": 0.52}, "hole_density_of_states_mass_mₑ": 1.1, "effective_density_of_valence_states_at_300_K_per_cm3": 2.9e+19, "valence_top_at": "near k = (0.03, 0, 0)", "distance_to_the_next_valence_band_eV": 0.18}, "structure": {"cell": {"a": 4.237, "c": 9.785}, "sites": [["Ca", "2b", "1/3", "2/3", 0], ["Cd", "2a", 0, 0, 0.2471], ["P", "2b", "1/3", "2/3", 0.3287], ["H", "2a", 0, 0, 0.0575]], "relaxed_in": "r²SCAN", "starting_structure": "a calculated one from the Alexandria database"}, "ground_state": {"method": "r²SCAN", "program": "dft", "energy_above_hull_meV_per_atom": 5, "magnetic_order": "none"}, "run_times": {"this_property": ["r²SCAN single point with band energies, 5 runs (8 atoms, 81 k-points): from 5 s (bands at 1 k-point) to 22 s (bands at 124 k-points) on 4 vCPUs (Intel Xeon), summing to 65 s.", "r²SCAN single point with band energies, 2 runs (8 atoms, 81 k-points, bands at 320 k-points): 10 to 17 s each on 16 vCPUs (Intel Xeon).", "BoltzTraP2, band interpolation and Boltzmann transport (8 atoms, 6 bands, 249 irreducible k-points): 28 s on 4 vCPUs (AMD EPYC).", "Together these used 13 vCPU-minutes."]}}